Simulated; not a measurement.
{"formula": "Ca2CoWO6", "space_group": "R3", "property": "piezoelectric response", "method": {"name": "r²SCAN+U (U = 2.3 eV on Co and 3 eV on W), from the Berry phases and stresses of strained cells, the Born charges and the vibrations at Γ, at 0 K, with those charges from Berry phases, and with the electronic permittivity in HSE06, in its magnetic order", "program": "dft", "known_error": "In our tests of r²SCAN on three crystals like wurtzite, d₃₃ was 2 to 20% from the measured one, and a soft crystal's coefficients, or those whose electrons' and atoms' parts largely cancel, can be much further off; none of those tests was on a magnet."}, "notes": ["Perturbation theory here doesn't take r²SCAN with spin, so the electronic permittivity, on which k² and g rest in part, is HSE06's. In our tests HSE06's electronic permittivity was 5% below the measured one in MnO, and 7 to 25% below PBEsol+U's in four oxides.", "The coefficients are the independent ones of one domain, in Voigt's notation, with x along a and y in the plane of a and b. e is for a held strain, and d for a free crystal. Both change sign in the inverted crystal.", "The values leave out spin–orbit coupling.", "The remaining notes are on the crystal's structure and ground state.", "In our tests on oxides, the gap in r²SCAN with a U missed measured ones by 0.5 eV on average, and was about as often too wide as too narrow.", "r²SCAN+U can choose the wrong magnetic order, or give one to a crystal that really has none."], "values": {"largest_longitudinal_e_C_per_m2": 4.63, "largest_longitudinal_d_pC_per_N": 40.0, "largest_shear_d_pC_per_N": 35.8, "size_of_hydrostatic_d_pC_per_N": 24.7, "largest_longitudinal_g_mV_m_per_N": 74.1, "largest_thickness_coupling_k2_percent": 28.4, "largest_shear_thickness_coupling_k2_percent": 17.6, "largest_clamped_film_e31f_C_per_m2": 2.27, "largest_harvesting_figure_GPa": 10.2, "e_C_per_m2": {"e11": -0.03, "e14": -0.04, "e15": 0.42, "e22": 0.05, "e31": 0.45, "e33": 4.63}, "d_pC_per_N": {"d11": -0.1, "d14": -0.5, "d15": 7.2, "d22": 0.6, "d31": -7.7, "d33": 40.0}, "elastic_constants_GPa": {"C11": 264, "C12": 134, "C13": 87.5, "C33": 149, "C44": 59.5, "C14": 5.4, "C15": -2.1}}, "structure": {"cell": {"a": 5.512, "c": 13.493}, "sites": [["Ca", "3a", 0, 0, 0], ["Ca", "3a", 0, 0, 0.5027], ["Co", "3a", 0, 0, 0.2388], ["W", "3a", 0, 0, 0.7358], ["O", "9b", 0.0114, 0.4241, 0.4776], ["O", "9b", 0.0937, 0.7354, 0.3152]], "relaxed_in": "r²SCAN+U (U = 2.3 eV on Co and 3 eV on W)", "starting_structure": "a calculated one from the Materials Project"}, "ground_state": {"method": "r²SCAN+U", "program": "dft", "energy_above_hull_meV_per_atom": 27, "magnetic_order": "antiferromagnetic"}, "notes_on_the_results": {"notes": ["The longitudinal e is largest in size along c, at +4.63 C/m². Of that, +0.10 comes from the electrons with the atoms held, and +4.53 from the atoms' shifts, to which the vibration at 106 cm⁻¹ (75% Ca and 17% O, by kinetic energy) gives +3.36.", "A plate's most nearly longitudinal thickness vibration has a coupling k² of up to 28.4%, with the plate's normal along c. Along it, the static permittivity with the cell held is 40.9, and the stiffness against stretching is 149 GPa. A shear thickness vibration's k² is up to 17.6%, with the normal along (x, y, z) = (0.55, 0.38, 0.75). Its motion is along (x, y, z) = (−0.53, −0.39, 0.75), with an e of 1.79 C/m² in size and a stiffness at zero field of 54.8 GPa. The static permittivity along that normal is 31.0.", "In a film that its substrate holds in the plane, the transverse coefficient e₃₁,f, which is the charge on its faces for a stretch in the plane, is up to 2.27 C/m² in size, with the film's normal along c. With that normal, e₃₁,f is −2.27 C/m² for any stretch in the plane. Of the −2.27, −0.09 comes from the electrons with the atoms held, and −2.18 from the atoms' shifts, to which the vibration at 106 cm⁻¹ (75% Ca and 17% O, by kinetic energy) gives −1.93. The harvesting figure e₃₁,f²/ε is up to 10.2 GPa, with the normal along c, where the film's relative permittivity is 57.1.", "In size, the largest longitudinal d is 40.0 pC/N, along c. The largest voltage coefficient g of a plate with electrodes on its faces, which is d over the free crystal's permittivity, both along its normal, is 74.1 mV m/N, along c. The largest shear coefficient of any cut is 35.8 pC/N in size, with the field along (x, y, z) = (0.00, −0.61, 0.80), and the shear in a plane that contains the field. The hydrostatic coefficient, which is the polarisation that an equal pressure on all sides gives, is 24.7 pC/N in size. For a field along the polar axis, in whichever sense gives the larger result, the least of the three principal strain coefficients is −7.7 pC/N.", "For comparison, the crystal was relaxed again and calculated wholly in PBEsol, with a U of 3.32 eV on Co and 6.2 eV on W. Its volume there is 0.9% smaller. Its gap on the k-mesh is then 2.28 eV. That gives a largest longitudinal e of 3.59 C/m² and d of 30.4 pC/N. That relaxation, and any run in PBEsol with phonons or Berry phases, count in this record's times, but not in its values.", "The remaining notes are on the crystal's structure and ground state.", "The crystal lies 27 meV per atom above another structure of this formula, a measured one (COD 7222332) in space group P2_1/c."]}, "run_times": {"this_property": ["r²SCAN+U finite-difference Γ-point phonons with their ground state (20 atoms, 64 k-points, spin-polarised): 23 min on 16 vCPUs (Intel Xeon).", "r²SCAN+U single point with Berry-phase polarisation, 26 runs (20 atoms, spin-polarised): from 22 s (5×5×5 k-mesh) to 2.4 min (6×6×6 k-mesh) on 16 vCPUs (Intel Xeon), summing to 42 min.", "HSE06 single point (20 atoms, 25 k-points, spin-polarised): 2.7 min on 16 vCPUs (Intel Xeon).", "HSE06 DFPT permittivity and Born charges with their ground state (20 atoms, 25 k-points, further k-points of its own for the field's response, spin-polarised): 6.0 min on 32 vCPUs (Intel Xeon).", "PBEsol+U single point, 4 runs (20 atoms, spin-polarised): from 11 s to 50 s (both of those: 32 k-points) on 4 vCPUs (Intel Xeon), summing to 88 s.", "PBEsol+U single point (20 atoms, 196 k-points, spin-polarised): 17 s on 16 vCPUs (Intel Xeon).", "PBEsol+U search for the lowest filling of the orbitals, 2 runs (20 atoms, 16 k-points, spin-polarised, light settings): 15 s to 5.3 min each on 4 vCPUs (Intel Xeon).", "PBEsol+U relaxation (20 atoms, 32 k-points, spin-polarised, 7 steps): 8 s on 16 vCPUs (Intel Xeon).", "PBEsol+U single point with band energies, 2 runs (20 atoms, 196 k-points, spin-polarised): 22 s (bands at 10 k-points) and 33 s (bands at 47 k-points) on 16 vCPUs (Intel Xeon).", "PBEsol+U DFPT Γ-point phonons, permittivity and Born charges with their ground state (20 atoms, 64 k-points, 128-point k-mesh for the field's response in a reduced basis, spin-polarised): 48 min on 16 vCPUs (Intel Xeon).", "PBEsol+U single point with Berry-phase polarisation (20 atoms, 5×5×5 k-mesh, spin-polarised): 52 s on 4 vCPUs (Intel Xeon).", "PBEsol+U single point with Berry-phase polarisation, 4 runs (20 atoms, 5×5×5 k-mesh, spin-polarised): 23 to 50 s each on 16 vCPUs, summing to 2.7 min.", "Together these used 35 vCPU-hours."]}}